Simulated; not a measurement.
{"formula": "V6WCr5", "space_group": "Cmmm", "property": "magnetic moments under pressure", "method": {"name": "r²SCAN, from cells of slightly less and more volume with the shape and atoms relaxed, at 0 K", "program": "dft", "known_error": "In our tests of r²SCAN on three strongly magnetic metals, the net moment's fall with pressure was within 12% of the measured one in two of them, but three times too small in YFe₂, and in 29 crystals whose d ln m/d ln V was 1 or more, another meta-GGA found no magnetic order in half, and typically differed by a factor of two in the rest."}, "notes": ["r²SCAN can give V, Cr or Mn moments that are too large, or that the real metal lacks, and may then make it far too soft. In one test, on ten metals in which a third or more of the atoms were of those elements and had at least 1 μB, three bulk moduli were 24 to 43% below the measured ones, and the rest within 18%.", "The values leave out spin–orbit coupling.", "The remaining notes are on the crystal's structure and ground state.", "r²SCAN puts the magnetic metals Cr, Fe and Co too low in energy beside many of their compounds, so one that has been made can seem unstable, most of all where that element is among its competing phases.", "r²SCAN can give a metal moments that are too large, or that the real one lacks, and can choose the wrong order."], "structure": {"cell": {"a": 4.184, "b": 12.579, "c": 5.92}, "sites": [["V", "4k", 0, 0, 0.2566], ["V", "8n", 0, 0.331, 0.2537], ["W", "2b", 0.5, 0, 0], ["Cr", "2c", 0.5, 0, 0.5], ["Cr", "4i", 0, 0.169, 0], ["Cr", "4j", 0, 0.1674, 0.5]], "relaxed_in": "r²SCAN", "starting_structure": "a calculated one from the Alexandria database"}, "values": {"log_moment_slope_with_log_volume": 7.18, "hydrostatic_bulk_modulus_GPa": 125}, "ground_state": {"method": "r²SCAN", "program": "dft", "energy_above_hull_meV_per_atom": 59, "magnetic_order": "ferrimagnetic"}, "notes_on_the_results": {"notes": ["With 2% less and more volume (steps of 0.02 in ln V), and the shape and atoms relaxed, in the same magnetic order, the pressure changes by +2.50 and −2.49 GPa, which is a bulk modulus of 125 GPa. Each 1% of volume changes a by 0.31%, b by 0.37% and c by 0.33%.", "The integral of the spin density's size, which is 1.15 μB per atom, changes by −15.97% when squeezed and by +12.76% when stretched, so d ln m/d ln V is 7.18. The net moment changes by −0.586 and +0.424 μB per formula unit."]}, "run_times": {"this_property": ["r²SCAN relaxation in a fixed cell, 6 runs (12 atoms, 560 k-points, spin-polarised): from 34 s (1 step) to 1.8 min (4 steps) on 16 vCPUs (Intel Xeon), summing to 7.7 min."]}}